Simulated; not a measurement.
{"formula": "FeCo3", "space_group": "P2/m", "property": "relaxed structure and formation energy", "method": {"name": "r²SCAN", "program": "dft", "known_error": "On magnetic metals in our tests, it missed measured formation enthalpies by 0.08 eV per atom and volumes by 2% on average. Its competing phases and elements may have used any of our builds. Put on one zero, their energies agreed within 0.13 meV per atom in nine of ten, but about one magnetic run in fifty ended in another state."}, "notes": ["A learned potential took the relaxation's first steps, and DFT finished it. No distortion of lower symmetry was looked for, except any that an order of spins or orbitals brings, so the crystal may be unstable against one.", "The hull is built from a list of measured and predicted phases of these elements, in the same method. Most of those were relaxed by a learned potential and then loosely by DFT, which in a few left the potential's cell as it was.", "In our tests the cohesive energies of 22 transition metals missed by 0.4 eV per atom on average, and a compound carries its elements' errors in proportion.", "The states at the Fermi level are averaged over about 0.1 eV.", "A label such as Co1 counts that element's sites, in the structure's order.", "The formation energy is relative to ferromagnetic bcc Fe and ferromagnetic fcc Co (lower in r²SCAN than its usual form).", "r²SCAN puts the magnetic metals Cr, Fe and Co too low in energy beside many of their compounds, so one that has been made can seem unstable, most of all where that element is among its competing phases. In our tests, the formation energies of CoSb, Co₂P, Zr₂Co, HfCo₂, FeGe, FeSi and Cr₃Si lay about 0.1 to 0.2 eV per atom above measured ones, but those of Pt's alloys with Cr or Fe (CrPt₃, FePt, FePt₃ and Fe₃Pt) lay about as far below.", "r²SCAN can give a metal moments that are too large, or that the real one lacks, and can choose the wrong order."], "structure": {"cell": {"a": 4.675, "b": 3.981, "c": 4.883, "beta": 100.05}, "sites": [["Fe", "2m", 0.2486, 0, 0.3722], ["Co", "1b", 0, 0.5, 0], ["Co", "1f", 0, 0.5, 0.5], ["Co", "2m", 0.2477, 0, 0.8733], ["Co", "2n", 0.4989, 0.5, 0.248]], "relaxed_in": "r²SCAN", "before_relaxation": {"source": "a calculated one from the Alexandria database", "space_group": "P2/m", "cell": {"a": 4.669, "b": 3.996, "c": 4.9, "beta": 99.75}, "sites": [["Fe", "2m", 0.2503, 0, 0.3721], ["Co", "1b", 0, 0.5, 0], ["Co", "1f", 0, 0.5, 0.5], ["Co", "2m", 0.2462, 0, 0.8714], ["Co", "2n", 0.4968, 0.5, 0.247]]}}, "values": {"formation_energy_eV_per_atom": -0.087, "energy_above_hull_meV_per_atom": 23, "cohesive_energy_eV_per_atom": 4.8, "band_gap_eV": 0.0, "states_at_fermi_level_per_eV_per_atom": 0.75, "unenhanced_sommerfeld_coefficient_mJ_per_K2_per_mol_of_atoms": 1.77, "density_g_per_cm3": 8.63, "volume_Å3_per_atom": 11.19, "magnetic_order": "ferromagnetic", "kind_of_order_is_decided_in_this_method": true, "net_moment_μB_per_formula_unit": 8.62, "dimensions_of_bonding": 3, "is_polar": false, "nearest_neighbours_Å": {"Co–Co": 2.42, "Fe–Co": 2.42}, "neighbours": {"Fe": "12 Co (7 at 2.42 to 2.45 and 5 at 2.81 to 2.83 Å) and 2 Fe at 2.46 and 2.82 Å", "Co1": "10 Co (2 at 2.43, 6 at 2.44 and 2 at 2.82 Å) and 4 Fe at 2.81 Å", "Co2": "4 Fe at 2.44 Å and 10 Co (4 at 2.44 to 2.45 and 6 at 2.81 to 2.82 Å)", "Co3": "4 Fe (3 at 2.42 to 2.45 and 1 at 2.82 Å) and 10 Co (5 at 2.44 to 2.47 and 5 at 2.81 to 2.82 Å)", "Co4": "10 Co (6 at 2.42 to 2.46 and 4 at 2.82 Å) and 4 Fe (2 at 2.44 and 2 at 2.83 Å)"}, "lowest_mixture_of_other_formulas": [{"formula": "Fe3Co4", "space_group": "I4/mmm", "share_of_atoms": 0.583, "formation_energy_eV_per_atom": -0.189, "structure_is_from": "Alexandria"}, {"formula": "Co", "share_of_atoms": 0.417}], "energy_above_that_mixture_meV_per_atom": 23}, "notes_on_the_results": {"notes": ["Another structure of this formula, one from the Materials Project in space group Pm-3m, lies 73 meV per atom above the crystal."]}, "run_times": {"relaxation_and_ground_state": ["The learned potential PET-OMat, first guess at the structure, which DFT may not use (8 atoms): 11 s on 4 vCPUs (Intel Xeon).", "r²SCAN single point, 2 runs (8 atoms): 6 s (96 k-points, spin-polarised) and 11 s (480 k-points, light settings) on 4 vCPUs (AMD EPYC).", "r²SCAN single point, 48 runs (spin-polarised): from 8 s (8 atoms, 480 k-points, light settings) to 36 s (16 atoms, 275 k-points, light settings) on 16 vCPUs (AMD EPYC), summing to 14 min.", "r²SCAN relaxation, 4 runs (8 atoms, spin-polarised): from 18 s (420 k-points, 2 steps) to 31 s (420 k-points, 9 steps) on 16 vCPUs (AMD EPYC), summing to 1.7 min.", "r²SCAN single point with band energies, 2 runs (8 atoms, 960 k-points, bands at 332 k-points, spin-polarised): 29 to 34 s each on 16 vCPUs (AMD EPYC).", "Together these used 4.4 vCPU-hours."]}}